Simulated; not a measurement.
{"step": "Al(CH3CH(CH2)CH3)2(CH3CH(CH3)O)* → Al(CH3CH(CH2)CH3)(CH3CH(CH3)O)* + CH3CH(CH2)CH3*", "abbreviations": {"CH3CH(CH2)CH3": "isobutyl, C4H9"}, "face": "γ-TiAl(110)", "about": "Part of a network of reactions for the thermal atomic layer deposition of TiAl on itself. The slab was cut from the crystal at rev-vdW-DF2's lattice (a = 2.808, c = 4.064 Å), and is 8.4 Å thick, with its lowest 57% of atoms held and Al outermost. Its indices are those of the usual four-atom cell, whose a is √2 times that one. In rev-vdW-DF2 it had the lowest surface energy, by only 1 to 3%, of 8 endings of 5 low-index faces that aren't polar, each in its smallest cell, at chemical potentials midway between those of the film's equilibria with its two neighbouring solids. In rev-vdW-DF2's tests of this slab with Cl, CO and an adatom, a finer k-mesh than the energies' moved an energy of adsorption by up to 0.02 eV (1.3%), a wider cell (where the site was the same) by 0.02 eV (1.4%), and more held layers by 0.09 eV (6.0%), where the percentages are of those energies' mean size. The film is taken to be this form of the crystal, though it may grow in another, or be amorphous. The clean slab has no moment in rev-vdW-DF2, but r²SCAN+rVV10 has a magnetic state that is 5 meV an atom lower, which isn't used.", "method": "Plane-wave PAW DFT in our DFT code. rev-vdW-DF2 made the structures and vibrations, from starts that learned potentials proposed, and r²SCAN+rVV10, optB88-vdW and RPBE are single points on those structures. optB88-vdW is close kin to rev-vdW-DF2, so their agreement shows little, and RPBE has no dispersion, so it binds large fragments too weakly. A star marks what is adsorbed. Each fragment is alone in its cell on a clean face, where a film that grows is crowded and rough. Energies are electronic, with no zero-point energy unless they say so. The slab is Al64Ti48, with its lowest 64 atoms held, in a cell of 1.83 nm² by 27.5 Å, with a dipole correction. Its k-mesh is 2×2 shifted for structures and 2×2 shifted for energies, which are extrapolated from a Gaussian smearing of 0.2 eV. Each energy had a search for lower electronic states. rev-vdW-DF2's also tested for a magnet, and the other methods have spin only where it found one. Wavenumbers are with the slab held still, so by the reduced mass the stretch of a bond to one of its atoms is too low, by up to about half where that atom is much the lighter. Reactants and products are each at their lowest found, and apart, from runs that aren't among those timed here. Free molecules and solids were relaxed in rev-vdW-DF2 too, in cells and meshes of their own, and each method has one cutoff for them and the slab. Atoms count as bonded within 1.22 times the sum of their covalent radii plus 0.1 Å, and hollows of different stacking aren't told apart.", "search": "The learned potential PET-MAD began 18 scans and 40 guesses with the bonds half made, and refined the lowest, which it also tried at 24 other places. Another learned potential climbed from 32 copies of the lowest tops. DFT tried 4 of the lowest paths, and a lower one may exist. Moves between sites and conformers are taken to be faster than the step. One calculator jumped between all these structures, which is the likely cause of any warning on its trajectory's energy.", "known_errors": ["Against 15 barriers of small molecules on Ru, Rh, Ir and NiAl, derived from measurements (three are those of functionals that match molecular beams, one of them RPBE), the mean absolute error was 0.41 eV (46% of the mean size) in rev-vdW-DF2, 0.50 (55%) in r²SCAN+rVV10, 0.35 (39%) in optB88-vdW and 0.16 (18%) in RPBE. On average rev-vdW-DF2 put the 7 from the gas 0.56 eV (77%) too low, the 5 splittings on the surface 0.29 eV (31%) too low and the 3 recombinations 0.28 eV (22%) too high. In rev-vdW-DF2, 29 differences between them of over 0.2 eV (0.87 on average) were 58% off, and 86% had the right sign. So rev-vdW-DF2 missed our pass mark (0.2 eV and 25%, with differences under 50% off and 85% right in sign). RPBE met it. Trends between faces are barely tested. No measured case had a halogen, a precursor or a large ligand, or was on Mo or a silicide.", "In all 26 whole reactions that were checked against tabulated enthalpies (of metal halides, carbonyls and RuO₄), all four methods put the way from the gaseous precursor to the film too far uphill, by a mean 1.6 to 1.9 eV a molecule (47% to 57% of the mean size). Their spread doesn't show this error, and how it's shared among the steps is unknown.", "A random 162 steps were searched again on PET-MAD alone, about three times as hard and from another seed. In rev-vdW-DF2 its top was over 0.1 eV lower (about 14% of a typical barrier) in 24, and that much higher in 11. Only 10 of the lower ones were converged saddles that lead to the products, and those were at most 0.5 eV lower.", "As a test of the program alone, VASP made r²SCAN+rVV10 single points on the same structures for 1099 steps of smaller fragments without spin. Its barriers differed from our DFT code's by a mean 0.004 eV (0.6% of their mean size), and by at most 0.03."], "outcome": "The top is a saddle that was converged on DFT's forces, with a negative curvature along its mode. DFT relaxations from its two sides gave the structures before and after it. Those could stop at 0.05 eV/Å, so either may be a shelf and no true minimum.", "top_above_the_reactants_eV": {"rev-vdW-DF2": 0.09, "r²SCAN+rVV10": 0.11, "optB88-vdW": 0.09, "RPBE": 0.08, "range": "0.03 eV, of values near zero (0.02 eV without RPBE)"}, "top_above_the_free_molecule_eV": {"rev-vdW-DF2": -1.97, "r²SCAN+rVV10": -2.16, "optB88-vdW": -2.07, "RPBE": -0.21, "range": "1.95 eV, 122% of their mean size (0.19 eV without RPBE)", "signs": "agree"}, "reaction_energy_eV": {"rev-vdW-DF2": -0.13, "r²SCAN+rVV10": -0.05, "optB88-vdW": -0.13, "RPBE": -0.5, "range": "0.45 eV, 222% of their mean size (0.08 eV without RPBE)", "signs": "agree"}, "rates": {"about": "By transition-state theory, at kT/h over the highest in free energy of the top and the two sides, with no tunnelling, diffusion or count of equivalent paths. Where two fragments meet, a constant is per site, and is to be multiplied by both coverages. The adsorbate's atoms vibrate harmonically on a rigid slab, with imaginary modes and those under 50 cm⁻¹ raised to that, which understates the entropy of what is loosely bound.", "°C": [200, 300, 400], "forward": {"rev-vdW-DF2_zero_point_change_to_the_top_eV": -0.01, "rev-vdW-DF2_prefactor_over_the_top_at_300_°C_per_s": "3.4e+12", "log10_rate_constant_per_s": {"rev-vdW-DF2": [11.7, 11.9, 12.0], "r²SCAN+rVV10": [11.5, 11.7, 11.8], "optB88-vdW": [11.7, 11.9, 12.0], "RPBE": [11.8, 12.0, 12.1], "range": [0.3, 0.3, 0.3], "range_without_RPBE": [0.2, 0.2, 0.2]}}, "backward": {"rev-vdW-DF2_zero_point_change_to_the_top_eV": 0.01, "rev-vdW-DF2_prefactor_over_the_top_at_300_°C_per_s": "4.0e+11", "log10_rate_constant_per_s": {"rev-vdW-DF2": [9.1, 9.5, 9.8], "r²SCAN+rVV10": [9.8, 10.1, 10.3], "optB88-vdW": [9.2, 9.6, 9.9], "RPBE": [5.3, 6.4, 7.2], "range": [4.5, 3.7, 3.1], "range_without_RPBE": [0.7, 0.6, 0.5]}}, "from_the_gas": {"about": "Of an ideal gas that is trapped at every collision, and then either leaves or takes this step, on 15 sites a nm².", "collisions_per_site_and_s_at_10_Pa": [5700.0, 5200.0, 4800.0], "log10_chance_per_collision": {"rev-vdW-DF2": [0.0, 0.0, 0.0], "r²SCAN+rVV10": [0.0, 0.0, 0.0], "optB88-vdW": [0.0, 0.0, 0.0], "RPBE": [-5.6, -5.8, -6.0], "range": [5.6, 5.8, 6.0], "range_without_RPBE": [0.0, 0.0, 0.0]}}}, "in_rev-vdW-DF2": {"apart": {"Al(CH3CH(CH2)CH3)2(CH3CH(CH3)O)*": "Al to 3 Al and 1 Ti; C to 1 Al; O to 1 Al", "Al(CH3CH(CH2)CH3)(CH3CH(CH3)O)*": "Al to 4 Al and 1 Ti; O to 1 Al", "CH3CH(CH2)CH3*": "C to 1 Al"}, "along_the_path": {"before": {"eV_against_the_top_on_the_structures_mesh": -0.05, "parting_Al1–C2_Å": 2.15, "bonded": "Al to 3 Al and 1 Ti; C to 1 Al; O to 1 Al"}, "top": {"eV_against_the_top_on_the_structures_mesh": 0.0, "parting_Al1–C2_Å": 2.5, "bonded": "Al to 4 Al and 1 Ti; C to 1 Al; O to 1 Al"}, "after": {"eV_against_the_top_on_the_structures_mesh": -0.14, "parting_Al1–C2_Å": 3.36, "bonded": "Al to 4 Al and 1 Ti; C to 1 Al; O to 1 Al"}}, "at_the_top": {"bonds_to_the_slab_Å": {"Al1–Al(s)": [2.67, 2.83, 3.05, 3.14], "Al1–Ti(s)": [2.83], "C2–Al(s)": [2.14], "O38–Al(s)": [1.9]}, "own_bonds_Å": {"Al1–C2": 2.5, "C2–C5": 1.54, "C5–C7": 1.53, "C5–C11": 1.53, "Al1–C15": 2.0, "C15–C18": 1.55, "C18–C20": 1.53, "C18–C24": 1.53, "C28–C32": 1.52, "C32–C34": 1.52, "Al1–O38": 1.89, "C32–O38": 1.47}, "bader_charge_e": -1.14, "bader_charges_e": {"Al1": 1.41, "C2": -0.78, "C5": 0.09, "C7": 0.0, "C11": 0.02, "C15": -0.64, "C18": 0.07, "C20": 0.01, "C24": 0.03, "C28": 0.01, "C32": 0.46, "C34": 0.01, "O38": -1.45}, "work_function_eV": {"clean": 4.27, "with_it": 3.88}, "d_band_centre_of_the_bonded_atoms_when_clean_eV": 1.13, "largest_move_of_a_slab_atom_Å": 0.28, "wavenumbers_cm-1": "87i 46 49 58 60 65 76 79 86 98 102 118 133 142 173 179 201 229 232 243 248 261 281 303 318 351 356 370 383 399 410 424 432 490 559 567 603 620 798 804 812 890 898 898 901 913 920 937 941 949 976 1026 1042 1048 1087 1120 1125 1146 1150 1157 1160 1179 1189 1283 1283 1292 1305 1314 1327 1338 1341 1350 1359 1361 1364 1373 1397 1425 1426 1428 1431 1433 1435 1440 1445 1446 1451 1453 1455 2703 2835 2893 2895 2910 2917 2927 2927 2931 2932 2933 2946 2952 2962 2973 2981 2982 2988 2988 2996 3003 3005 3009 3013 3017", "structure_Å": "Al1 0.00 0.00 1.60; C2 2.16 0.97 2.42; H3 1.49 1.76 2.81; H4 3.10 1.52 2.23; C5 2.48 -0.05 3.54; H6 1.56 -0.59 3.82; C7 3.51 -1.09 3.11; H8 3.15 -1.69 2.26; H9 4.46 -0.61 2.82; H10 3.74 -1.79 3.93; C11 2.97 0.68 4.80; H12 3.18 -0.02 5.61; H13 3.90 1.24 4.58; H14 2.23 1.41 5.16; C15 -0.98 0.77 3.17; H16 -1.95 0.24 3.18; H17 -0.46 0.43 4.09; C18 -1.22 2.29 3.26; H19 -0.78 2.79 2.35; C20 -2.71 2.62 3.25; H21 -3.19 2.21 4.15; H22 -3.21 2.20 2.37; H23 -2.89 3.71 3.25; C24 -0.54 2.94 4.47; H25 -0.94 2.52 5.40; H26 0.55 2.76 4.47; H27 -0.70 4.03 4.48; C28 -1.79 -2.92 3.28; H29 -2.44 -2.04 3.16; H30 -2.03 -3.63 2.47; H31 -2.03 -3.39 4.24; C32 -0.32 -2.53 3.24; H33 -0.11 -1.80 4.04; C34 0.60 -3.73 3.40; H35 0.40 -4.49 2.63; H36 0.43 -4.20 4.38; H37 1.65 -3.44 3.34; O38 0.00 -1.85 1.98; Ti(s) -0.20 0.07 -1.22; Al(s) -2.56 -0.76 -0.04; Al(s) -0.16 2.57 -0.03; Al(s) -0.25 -2.45 0.20; Al(s) 2.16 0.86 0.28"}}, "notes": ["Whatever has over nine atoms other than H is in a wider cell than the rest. Each energy is taken against its own cell's clean slab.", "No barrier was sought between the gas and its adsorbed state."], "run_times": ["a search for a fragment's poses with the learned potential PET-MAD (150 atoms): 1,831 s on 16 vCPUs (AMD EPYC).", "a search for a step's saddles with the learned potential PET-MAD (150 atoms): 2,818 s on 16 vCPUs (Intel Xeon).", "rev-vdW-DF2 search for a saddle and its ends in our DFT code, with the learned potential PET-MAD choosing the steps, 2 runs (150 atoms): 814 to 1,101 s each on 16 vCPUs (AMD EPYC).", "rev-vdW-DF2 relaxation of a slab in our DFT code (112 atoms): 58 s on 16 vCPUs (AMD EPYC).", "rev-vdW-DF2 single point on a slab in our DFT code, with a search for lower electronic states, 3 runs (112 to 150 atoms): 32 to 582 s each on 16 vCPUs (AMD EPYC).", "r²SCAN+rVV10 single point on a slab in our DFT code, with a search for lower electronic states, 2 runs (112 to 150 atoms): 96 to 463 s each on 16 vCPUs (AMD EPYC, Intel Xeon).", "optB88-vdW single point on a slab in our DFT code, with a search for lower electronic states, 2 runs (112 to 150 atoms): 53 to 64 s each on 16 vCPUs (AMD EPYC).", "RPBE single point on a slab in our DFT code, with a search for lower electronic states, 2 runs (112 to 150 atoms): 35 to 83 s each on 16 vCPUs (AMD EPYC, Intel Xeon).", "searches for saddles and their ends with a learned potential, and not DFT (150 atoms): 31 s on one shared H100.", "rev-vdW-DF2 force constants of an adsorbate by finite differences in our DFT code, 7 runs (150 atoms): 694 to 1,705 s each on 16 vCPUs (AMD EPYC, Intel Xeon)."]}